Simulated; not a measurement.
{"formula": "Cu2InGaTe2Se2", "space_group": "C2", "property": "point defect", "of": {"defect": "Ga vacancy"}, "method": {"name": "HSE06 supercell at one k-point, with the atoms held where r²SCAN+rVV10 left them after a search in PBEsol, and corrected for its size", "program": "VASP 6.6.1, with our DFT code for the band gap and the permittivities, our DFT code for the step to the valence-band top, and pydefect 0.10.1 for the correction", "known_error": "This sort of defect wasn't checked systematically, but donors' levels deeper than 0.1 eV were 0.3 eV from measured ones on average, and anion vacancies' 0.5 eV. Any check of this hybrid's levels against measurement, here or in the notes, used r²SCAN's step from the supercell's highest filled level to the valence-band top. None was repeated with the hybrid's own step, which is used here. That step is calculated in our DFT code, and is taken to be the same in VASP."}, "notes": ["Each charge's spin was chosen at a k-point that splits degenerate levels, and in PBEsol unless another came close there, so a higher one may be the true one.", "The remaining notes are on the crystal's structure and ground state.", "r²SCAN+rVV10 puts Cu's and Ag's filled d levels too high, so such a compound's gap is typically 0.6 to 1.1 eV too narrow, and can close.", "With spin–orbit coupling a gap in r²SCAN+rVV10 is usually too narrow, so it needn't be nearer the real one than the gap without."], "caution": "Some of these results are doubtful; see the notes after them.", "structure": {"cell": {"a": 8.336, "b": 11.744, "c": 5.893, "beta": 134.89}, "sites": [["Cu", "2a", 0, 0, 0], ["Cu", "2b", 0, 0.2748, 0.5], ["In", "2a", 0, 0.5055, 0], ["Ga", "2b", 0, 0.769, 0.5], ["Te", "4c", 0.2236, 0.1433, 0.9858], ["Se", "4c", 0.2354, 0.8826, 0.4725]], "relaxed_in": "r²SCAN+rVV10", "starting_structure": "a calculated one from the Materials Project"}, "values": {"host_band_gap_eV": 0.97, "stable_charges": [0, -1, -2, -3], "further_charges_may_be_stable": true, "transition_levels": [{"charges": "0/-1", "above_valence_band_eV": null, "below_conduction_band_eV": null}, {"charges": "-1/-2", "above_valence_band_eV": null, "below_conduction_band_eV": null}, {"charges": "-2/-3", "above_valence_band_eV": null, "below_conduction_band_eV": null}]}, "ground_state": {"method": "r²SCAN+rVV10", "program": "our DFT code", "energy_above_hull_meV_per_atom": 34, "magnetic_order": "none"}, "notes_on_the_results": {"notes": ["Charges from +1 to −3 were calculated, in a supercell of 48 atoms whose images lie 11.0 Å apart. There, at one mean-value k-point, away from Γ, VASP relaxed 30 defect structures with PBEsol, and then, with r²SCAN+rVV10, the best at each charge that the defect held. A relaxation stops, often at its first step in the second functional, once it is predicted to gain under 4 meV more in the first or 8 meV in the second, and that gain is counted. One that runs out of steps may have up to 50 meV left. The size correction (after Kumagai and Oba) uses a static permittivity of 12.0 to 12.6 by axis, from our DFT code's perturbation theory with r²SCAN. That functional gives this crystal a direct gap of only 0.38 eV, so the permittivity is a rough one, from a coarse k-mesh that avoids the points of high symmetry.", "VASP then ran HSE06 on four of the defect's structures and on the perfect cell, with the atoms held. Those are the states that were stable in r²SCAN or might become so, and the hybrid hasn't tested any other charge. The valence-band top is the perfect cell's highest level, moved by HSE06's own step from its k-point to the true top, and the gap of 1.0 eV is HSE06's by our DFT code. These values leave out spin–orbit coupling, which narrows the ground state's gap by 0.11 eV. The step from the perfect cell's highest filled level to the valence-band top is 0.21 eV, by two HSE06 runs in our DFT code on r²SCAN+rVV10's structures: the perfect supercell at its one k-point, and the crystal's own cell on a k-mesh. Having only one k-point shifts that level, usually downwards through the exact exchange, and counting the step from it cancels that error.", "A carrier is widely spread in the hybrid. In so small a cell its exchange with itself and the size correction then make its level too deep, so that isn't settled. In our tests such acceptors came out 0.15 to 0.35 eV deeper than measured.", "A hybrid can put a charge's structures and spins in another order than r²SCAN+rVV10 does, and tends to favour bonds between anions. So any other one that r²SCAN+rVV10 had relaxed was to be repeated too, if by r²SCAN+rVV10's differences of energy it would come within 0.2 eV of being stable in HSE06, within 0.5 eV at a charge that HSE06 hadn't yet run, or within 0.8 eV where it has more such bonds than r²SCAN+rVV10's choice. That added one run, at a charge of −1, but that changes none of the stable states.", "As the Fermi level rises through the gap, the defect's charge goes from 0 to −1, then −2, then −3. (0/−1) isn't settled: at a charge of 0, a further hole may well be held like the one before it, but this method can't show by how much. It isn't known whether the defect can turn positive.", "At a charge of −3, its 2 nearest Se (at first 2.47 Å away) move about 0.05 Å inwards, and its 2 nearest Te (at first 2.61 Å away) move about 0.3 Å inwards. At a charge of −2, with one unpaired electron and 47% of the atoms' spin on two Te, its 2 nearest Se (at first 2.47 Å away) move by under 0.05 Å on average, and its 2 nearest Te (at first 2.61 Å away) move about 0.3 Å inwards. At a charge of −1, with two unpaired electrons and 38% of the atoms' spin on two Te and one Se, its 2 nearest Se (at first 2.47 Å away) move by under 0.05 Å on average, and its 2 nearest Te (at first 2.61 Å away) move about 0.3 Å inwards.", "In HSE06 some of the charge is in a band at a charge of 0, so that state is left out.", "At a charge of −1 and −2 a carrier has a wide orbital, which in so small a cell gains up to 0.11 eV too much by exchange with itself, so it may be bound that much less.", "At a charge of −1 or above, the vacancy's holes can bond the anions around it in many ways. So further starting structures brought those anions together, or moved one towards the empty site. The most promising new structures, if any, were also relaxed in r²SCAN+rVV10, and count where it finds them clearly lower. A still lower one isn't ruled out. That near the conduction-band bottom, and at so high a charge, (−2/−3) may not lie in the gap at all, given the error of the correction for the cell's size.", "These further numbers aren't settled. A state at a charge of 0 isn't counted, since some of the charge is in a band. If it is counted, then by HSE06's own states, at 0, −1, −2 and −3, (0/−1) lies 0.10 eV above the valence-band top. The energy of so spread a hole depends on the cell. At its one k-point, the perfect crystal's highest filled level lies 0.21 eV below the valence-band top, and the hole gains up to 0.11 eV by exchange with itself.", "Separate calculations, on this crystal or similar ones, suggest that, at a charge of 0, −1, −2 or −3, the vacancy may have a lower structure than this search found, in which an atom of another element has left its own site for the empty one. So the values that this is estimated to change most aren't given, and others may be off by some tenths of an eV. The other values and notes are for the structures that were found, which may persist behind a barrier that wasn't calculated."]}, "run_times": {"this_property": ["Our DFT code, r²SCAN single point, 2 runs (8 atoms): 21 s (48 k-points) and 23 s (200 k-points) on 4 vCPUs.", "Our DFT code, r²SCAN single point with band energies (8 atoms, 128 k-points, bands at 180 k-points): 18 s on 16 vCPUs (AMD EPYC).", "Our DFT code, r²SCAN single point with band energies, 2 runs (8 atoms): 15 s (128 k-points, bands at 5 k-points) and 19 s (112 k-points, bands at 4 k-points) on 4 vCPUs.", "Our DFT code, HSE06 single point with band energies (8 atoms, 75 k-points, bands at 2 k-points): 2.3 min on 16 vCPUs (AMD EPYC).", "Our DFT code, HSE06 single point (8 atoms, 75 k-points): 77 s on 16 vCPUs (AMD EPYC).", "Our DFT code, r²SCAN DFPT permittivity and Born charges with their ground state (8 atoms, 45 k-points): 8.3 min on 4 vCPUs (Intel Xeon 6975P-C).", "Our DFT code, r²SCAN DFPT Γ-point phonons with their ground state (8 atoms, 45 k-points): 45 min on 4 vCPUs (Intel Xeon 6975P-C).", "pydefect, finite-size charge corrections, 36 runs: 2 to 3 s each on 4 vCPUs, summing to 79 s.", "Our DFT code, HSE06 single point of the perfect supercell for the step to the valence-band top (48 atoms, 1 k-point): 16 s on 16 vCPUs (Intel Xeon).", "Our DFT code, HSE06 single point with band edges for the step to the valence-band top (8 atoms, 125 k-points): 15 s on 16 vCPUs (Intel Xeon).", "Its runs, timed or not, include those on the perfect crystal, and the semilocal search for the defect's structures."]}}